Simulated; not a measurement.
{"formula": "CdC4N2H4Cl2", "space_group": "C2/m", "property": "point defect", "of": {"defect": "F on Cl's site"}, "method": {"name": "r²SCAN+rVV10 supercell at one k-point, searched from several starting structures in PBEsol, corrected for its size, and set against HSE06's band edges", "program": "VASP 6.6.1, with our DFT code for the band edges and the permittivity, and pydefect 0.10.1 for the correction"}, "notes": ["Charges from +2 to −2 were calculated, in a supercell of 78 atoms whose images lie 9.9 Å apart. There, at one mean-value k-point, away from Γ, VASP relaxed 15 defect structures with PBEsol, and then, with r²SCAN+rVV10, the best at each charge that the defect held. A relaxation stops, often at its first step in the second functional, once it is predicted to gain under 4 meV more in the first or 8 meV in the second, and that gain is counted. One that runs out of steps may have up to 50 meV left. The size correction (after Kumagai and Oba) uses a static permittivity of 4.3 to 5.3 by axis.", "An electron that might trap itself beside it wasn't sought. Only the nearest neighbours are listed, so longer bonds may be left out. HSE06 often makes so wide a gap too narrow, by a few tenths of an eV or, in the widest, by over 2 eV, so levels may lie further from one edge or both than is given, and one just inside the true gap may be missed. The edges' error also passes into the formation energies of charged states, and of those with a shallow or localised carrier.", "The remaining notes are on the crystal's structure and ground state.", "The gap in r²SCAN+rVV10 is typically 20 to 30% too narrow, by our tests."], "caution": "Some of these results are doubtful; see the notes after them.", "values": {"host_band_gap_eV": 3.85, "stable_charges": [0], "further_charges_may_be_stable": true, "transition_levels": [], "formation_energy_with_fermi_level_at_valence_band_top_eV": {"0": 0.4}, "formation_energy_with_fermi_level_in_mid_gap_eV": 0.4, "growth_for_these_energies": {"chemical_potentials_from_elements_at_0_K_eV": {"F": -3.39, "Cl": -1.74}, "in_equilibrium_with": ["the phases into which the crystal would decompose, in its place", "solid CdCl₂ from the Materials Project", "solid Cd(NH₃)₂Cl₂ from the Materials Project", "solid CdF₂ from the Materials Project"]}}, "structure": {"cell": {"a": 11.722, "b": 7.524, "c": 3.725, "beta": 94.37}, "sites": [["Cd", "2a", 0, 0, 0], ["C", "8j", 0.0912, 0.4078, 0.9104], ["N", "4g", 0, 0.3164, 0], ["H", "8j", 0.1647, 0.3332, 0.8348], ["Cl", "4i", 0.1578, 0, 0.537]], "relaxed_in": "r²SCAN+rVV10", "starting_structure": "a measured one from the Crystallography Open Database"}, "ground_state": {"method": "r²SCAN+rVV10", "program": "our DFT code", "energy_above_hull_meV_per_atom": 196, "magnetic_order": "none"}, "notes_on_the_results": {"notes": ["Aligned by the mean electrostatic potential, HSE06's valence-band top lies 0.56 eV below r²SCAN+rVV10's, and its conduction-band bottom 0.48 eV above r²SCAN+rVV10's, whose gap is 2.81 eV with the supercell's settings. Unless it is said below, a deep level stays put while those edges move, so its depth changes by that edge's shift.", "At a charge of 0, it has 2 Cd at 2.25 Å and 2 H at 2.73 Å, where Cl had 2 Cd at 2.62 Å and 4 H at 2.74 to 2.87 Å (of which 2 H are now 3.25 Å away), and lies 0.5 Å off the site. At a charge of +1 the defect has the localised hole. It is shared by two Cl, which close from 3.68 to 2.83 Å and hold 46% of its orbital each.", "By these energies the crystal can't form from Cl₂, H₂ and N₂ at 1000 K and 1 bar (−1.20 eV for Cl, −0.71 eV for H and −1.03 eV for N), so, of the growths that its competing phases allow, the one that needs the least of those gases is taken, whether or not it is the best. These energies put the crystal 194 meV per atom above its competing phases of other formulas, so it is taken as level with them, which narrows the chemical potentials' range or fixes them.", "The following capture's numbers are only for information, and aren't settled, since the energy of one of its two charges isn't. At a charge of +1 the defect can capture an electron from the conduction-band bottom, which frees 3.56 eV. The atoms then move, by 6.2 amu^½ Å in mass-weighted distance, and give 1.43 eV to phonons, so the emission peaks at 2.13 eV. Of that relaxation, 0.21 eV is the correction for the cell's size, mostly for the ions' polarisation beyond it. The motion and its forces are only those within the cell. By the forces that set off that motion, the phonons' mean energy is 29 meV, and so the Huang–Rhys factor is 49. That makes the band 0.48 eV wide at half its height in the cold, and 0.67 eV at 300 K. The two states' parabolas cross 0.80 eV up, which is the classical barrier to capture without light. Any error in HSE06's gap passes into these energies.", "At a charge of +1 no opposite charge draws the hole, and the perfect crystal may trap one about as deeply, as it did in about half of our other such cases. So that charge's energy and levels aren't settled. Whether a charge more positive than 0 is stable isn't known, since that turns on an energy that this method can't give.", "These numbers aren't settled, and are only for information. With the Fermi level at the valence-band top, the formation energy came out at 0.11 eV at a charge of +1. A localised carrier's energy is from an orbital of the distorted cell without it, and moves with its band edge from r²SCAN to HSE06. Counted from the valence-band top, the runs put the level (+1/0) at 0.29 eV.", "No growth is in equilibrium with so unstable a crystal. Its own atoms' chemical potentials are on average 0.19 eV higher than those that are used, and one element's may be many times that, which would shift the formation energies, but not the levels."], "on_the_method": {"known_error": "This sort of defect wasn't checked systematically, but donors' levels deeper than 0.1 eV were 0.4 eV from measured ones on average, and anion vacancies' 0.6 eV; formation energies were 0.5 eV off for Schottky and Frenkel pairs, nearly all in halides, and a like calculation of neutral oxygen vacancies was 0.8 eV off."}}, "run_times": {"this_property": ["Our DFT code, r²SCAN single point, 2 runs (13 atoms): 7 s (54 k-points) and 14 s (240 k-points) on 4 vCPUs (AMD EPYC).", "Our DFT code, r²SCAN single point with band energies (13 atoms, 54 k-points, bands at 118 k-points): 6 s on 16 vCPUs (AMD EPYC).", "Our DFT code, r²SCAN single point with band energies, 2 runs (13 atoms, 54 k-points): 6 s (bands at 35 k-points) and 6 s (bands at 15 k-points) on 4 vCPUs (AMD EPYC).", "Our DFT code, HSE06 single point with band energies (13 atoms, 54 k-points, bands at 4 k-points): 40 s on 16 vCPUs (Intel Xeon).", "Our DFT code, r²SCAN single point with band energies (13 atoms, 135 k-points, bands at 4 k-points): 11 s on 4 vCPUs (AMD EPYC).", "Our DFT code, r²SCAN DFPT Γ-point phonons, permittivity and Born charges with their ground state (13 atoms, 54 k-points, further k-points of its own for the field's response): 19 s on 16 vCPUs (AMD EPYC).", "pydefect, finite-size charge corrections, 34 runs: 2 to 9 s each on 4 vCPUs (AMD EPYC), summing to 2.7 min.", "Its runs, timed or not, include those on the perfect crystal, and any on an element, but not those behind its hull of competing phases."]}}